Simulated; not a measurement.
{"formula": "V4S9Br4", "space_group": "P4/nmm", "property": "electric field gradients and quadrupole couplings", "method": {"name": "r²SCAN+rVV10", "program": "dft", "known_error": "In our tests on 74 crystals, none a known magnet or with a U, 83 quadrupole couplings lay typically 10% from the measured ones, but small ones can be far off, and in four salts with nearly degenerate d orbitals Fe's Mössbauer splittings were mostly 1.6 to 3 times too large."}, "notes": ["The gradients are for atoms at rest. Vzz is the tensor's principal value of largest size. A coupling is the size of eQVzz/h, for the isotope's tabulated quadrupole moment Q (Stone, IAEA, INDC(NDS)-0833, 2021). A site's number counts its element's sites in the structure's order.", "The gradients are those of the magnetic state, whose order, uneven filling of the orbitals or slight distortion can give a site a gradient or an asymmetry that the structure's symmetry forbids. Where it makes a site's atoms differ, the largest is given. An NQR line leaves out the hyperfine field of that order, which would split it.", "The remaining notes are on the crystal's structure and ground state.", "Without a U, the gap in r²SCAN+rVV10 of a compound with moments on an open d shell can be several times too narrow.", "r²SCAN+rVV10 can choose the wrong magnetic order, or give one to a crystal that really has none."], "caution": "The crystal's structure or ground state is in some doubt; see the notes after the results.", "structure": {"origin_choice": 2, "cell": {"a": 10.92, "c": 7.021}, "sites": [["V", "8j", 0.1111, 0.1111, 0.1252], ["S", "2c", 0.25, 0.25, 0.9777], ["S", "8i", 0.25, 0.0354, 0.3588], ["S", "8i", 0.25, 0.5578, 0.1094], ["Br", "8j", 0.0519, 0.0519, 0.7768]], "relaxed_in": "r²SCAN+rVV10", "starting_structure": "a calculated one from the Materials Project"}, "values": {"sites": {"V": {"Vzz_1e21_V_per_m2": -2.56, "asymmetry": 0.43, "isotope": "51V", "quadrupole_coupling_size_MHz": 3.22, "highest_NQR_line_MHz": 0.678}, "S1": {"Vzz_1e21_V_per_m2": -7.28, "asymmetry": 0.35, "isotope": "33S", "quadrupole_coupling_size_MHz": 12.2, "highest_NQR_line_MHz": 6.23}, "S2": {"Vzz_1e21_V_per_m2": 18.2, "asymmetry": 0.11, "isotope": "33S", "quadrupole_coupling_size_MHz": 30.5, "highest_NQR_line_MHz": 15.3}, "S3": {"Vzz_1e21_V_per_m2": 19.3, "asymmetry": 0.09, "isotope": "33S", "quadrupole_coupling_size_MHz": 32.4, "highest_NQR_line_MHz": 16.2}, "Br": {"Vzz_1e21_V_per_m2": -26.6, "asymmetry": 0.36, "Vzz_axis": "at right angles to c", "isotope": "79Br", "quadrupole_coupling_size_MHz": 199, "highest_NQR_line_MHz": 101}}}, "ground_state": {"method": "r²SCAN+rVV10", "program": "dft", "energy_above_hull_meV_per_atom": 0, "magnetic_order": "antiferromagnetic"}, "notes_on_the_results": {"notes": ["By Löwdin's projections, Br's p orbital along the axis of Vzz holds 1.95 electrons, and the two across it 1.73 each on average. These counts move charge from anions to cations, so they compare only between sites with like neighbours, and to about 0.03 electron. In our tests such counts followed large changes of a gradient, but not always those of about 10%.", "The remaining notes are on the crystal's structure and ground state.", "In its magnetic order, a distortion shifts atoms by up to 0.03 Å, which is averaged out in the structure that is given."]}, "run_times": {"this_property": ["r²SCAN+rVV10 single point with electric field gradients (34 atoms, 54 k-points, spin-polarised): 90 s on 16 vCPUs (AMD EPYC).", "r²SCAN+rVV10 single point (34 atoms, 54 k-points, spin-polarised): 97 s on 16 vCPUs (AMD EPYC).", "Together these used 50 vCPU-minutes."]}}